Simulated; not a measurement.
{"formula": "Ni2HfAl", "space_group": "Fm-3m", "property": "Bader charges", "method": {"name": "r²SCAN, with Bader's analysis of the density", "program": "our DFT code", "known_error": "In our tests on over 100 crystals, our DFT code's and VASP's mean charges of an element differed by 0.01 e in the median, and by about 0.3 e at most, in perchlorates, where our DFT code's match a calculation with all the electrons."}, "notes": ["A Bader charge is not an oxidation state: in a salt it's usually smaller, and in an alloy it also counts how the atoms share the space.", "Our own script averages the atoms' charges, and gives any maximum of the density on a bond between two like atoms of a non-metal or metalloid to those atoms.", "Electrons between the atoms, as in an electride, count as an atom's unless the density has a maximum there.", "The values leave out spin–orbit coupling.", "The remaining notes are on the crystal's structure and ground state.", "A real form can lie above another if it is made at high pressure or temperature. DFT can also misrank two forms, as r²SCAN puts rutile above anatase, and hcp Co above bcc."], "values": {"mean_charges_e": {"Ni": -1.41, "Hf": 1.54, "Al": 1.28}, "mean_basin_volumes_Å3": {"Ni": 16.8, "Hf": 12.8, "Al": 8.8}}, "structure": {"cell": {"a": 6.042}, "sites": [["Ni", "8c", 0.25, 0.25, 0.25], ["Hf", "4a", 0, 0, 0], ["Al", "4b", 0.5, 0.5, 0.5]], "relaxed_in": "r²SCAN", "starting_structure": "a calculated one from the Materials Project"}, "ground_state": {"method": "r²SCAN", "program": "our DFT code", "energy_above_hull_meV_per_atom": 17, "magnetic_order": "none"}, "notes_on_the_results": {"notes": ["The remaining notes are on the crystal's structure and ground state.", "The crystal lies 17 meV per atom above another structure of this formula, one from Alexandria in space group P6_3/mmc."]}, "run_times": {"this_property": ["Our DFT code, r²SCAN single point with Bader charges (4 atoms, 16×16×16 k-mesh): 6 s on 4 vCPUs (AMD EPYC)."]}}